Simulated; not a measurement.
{"formula": "TaVTe3", "space_group": "C2/m", "property": "magnetic ground state among collinear orders", "method": {"name": "r²SCAN+rVV10", "program": "dft", "known_error": "On metals of V to Ni other than oxides and halides in our tests, it told rightly whether a magnet has a net moment or is an antiferromagnet in 82 of 96, made strong magnets' net moments 14% too large on average, and gave moments to 13 of 22 that have no magnetic order. Its competing phases and elements may have used any of our builds. Put on one zero, their energies agreed within 0.13 meV per atom in nine of ten, but about one magnetic run in fifty ended in another state."}, "notes": ["The moments are spins alone, and a site's is that within a sphere whose radius is about 0.4 of its atom's shortest bond.", "A label such as Te1 counts that element's sites, in the structure's order.", "The values with spin–orbit coupling rest on a further run, with no atom moved and the spins started along c. All the others leave it out.", "Plain r²SCAN's moments in the antiferromagnetic metals that we tested were about right where the measured ones are large, but 1 to 2 μB too high where those are about 2 μB or less. Plain r²SCAN also gives moments, small or large, to many metals that have no magnetic order."], "caution": "Some of these results are doubtful; see the notes after them.", "values": {"magnetic_order": "antiferromagnetic", "kind_of_order_is_decided_in_this_method": true, "net_moment_μB_per_formula_unit": 0.0, "site_moments_μB": {"Ta": [0.19, -0.19], "V": [1.04, -1.04], "Te1": [0.07, -0.07], "Te2": [0.07, -0.07]}, "with_spin_orbit": {"sizes_of_spin_moments_μB": {"Ta": 0.19, "V": 1.05}}, "without_it_on_the_same_k_points": {"sizes_of_spin_moments_μB": {"Ta": 0.19, "V": 1.03}}, "list_of_orders": [{"order": "spins opposed in all of the V–V pairs at 3.11 Å, none at 6.55 Å and none at 7.98 Å", "energy_meV_per_magnetic_atom": -24}, {"order": "spins opposed in all of the V–V pairs at 3.11 Å, none at 6.55 Å and all at 7.98 Å", "energy_meV_per_magnetic_atom": -20}, {"order": "spins opposed in all of the V–V pairs at 3.11 Å, all at 6.55 Å and all at 7.98 Å", "energy_meV_per_magnetic_atom": -18.3}, {"order": "the ground state's order (spins opposed in none of the V–V pairs at 3.11 Å, all at 6.55 Å and all at 7.98 Å)", "energy_meV_per_magnetic_atom": -17.4}, {"order": "parallel spins (0.6 μB on V)", "energy_meV_per_magnetic_atom": 0}]}, "structure": {"cell": {"a": 14.612, "b": 3.473, "c": 12.592, "beta": 126.2}, "sites": [["Ta", "4i", 0.0873, 0, 0.1427], ["V", "4i", 0.2625, 0, 0.6157], ["Te", "4i", 0.0861, 0, 0.3628], ["Te", "4i", 0.3233, 0, 0.3042], ["Te", "4i", 0.3939, 0, 0.0245]], "relaxed_in": "r²SCAN+rVV10", "starting_structure": "a calculated one, made by putting other elements into a structure from the Materials Project or the Crystallography Open Database and relaxing it with the learned potential PET-OMat"}, "ground_state": {"method": "r²SCAN+rVV10", "program": "dft", "energy_above_hull_meV_per_atom": 91}, "notes_on_the_results": {"notes": ["By their coarse meshes of k-points, the list's energies can be several meV off.", "Spins are parallel out to 5.87 Å, and opposed in all of the V–V pairs at 6.40 Å and in none at 6.95 Å. The spins form alternating (100) layers, 5.9 Å apart.", "This is the lowest state found from 26 collinear starts. The list's distances and energies, per V, are from rougher runs with fewer k-points, on one structure close to the final one. With the two compared states relaxed and with the full k-points, this state lies 24 meV per V below parallel spins. The order that is lowest in the list ends 7.8 meV per V above this one. The list leaves out further states, from −15.7 up.", "The ground state's bands, in r²SCAN+rVV10, touch or overlap only slightly, and that functional can close a real gap.", "Spin–orbit coupling takes the ground state's density of states at the Fermi level from 0.13 to 0.16 per eV per atom."]}}